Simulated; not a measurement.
{"formula": "C4H10N2O", "space_group": "P2_1/c", "property": "effective masses", "method": {"name": "r²SCAN+rVV10 without spin–orbit coupling or phonons, as the bare bands' conductivity masses, averaged over each edge's carriers at 300 K", "program": "The DFT code and BoltzTraP2 26.3.1"}, "notes": ["A carrier's mass is the harmonic mean over directions.", "The distance to the next band is the least at one k-point, among the states within 0.1 eV of the edge.", "Values are capped at 50 mₑ. A heavier mass is only rough, and the interpolation's noise can make it far too light.", "Coordinates of k are in the reciprocal axes of the conventional cell.", "The remaining notes are on the crystal's structure and ground state.", "In a crystal of molecules, the gap in r²SCAN+rVV10 was typically 35 to 45% narrower than by G₀W₀ in our tests."], "caution": "Some of these results are doubtful; see the notes after them.", "structure": {"cell": {"a": 7.396, "b": 7.707, "c": 9.119, "beta": 97.42}, "sites": [["C", "4e", 0.1082, 0.1868, 0.4525], ["C", "4e", 0.1552, 0.1622, 0.8573], ["C", "4e", 0.2434, 0.0152, 0.9513], ["C", "4e", 0.3583, 0.7209, 0.919], ["H", "4e", 0.014, 0.2266, 0.5292], ["H", "4e", 0.0444, 0.0817, 0.3846], ["H", "4e", 0.0317, 0.1147, 0.7898], ["H", "4e", 0.1532, 0.5284, 0.53], ["H", "4e", 0.2304, 0.1339, 0.5172], ["H", "4e", 0.2483, 0.2057, 0.7805], ["H", "4e", 0.2763, 0.6145, 0.2487], ["H", "4e", 0.368, 0.063, 0.0172], ["H", "4e", 0.3997, 0.6328, 0.7155], ["H", "4e", 0.4698, 0.4919, 0.8651], ["O", "4e", 0.3827, 0.6986, 0.0565], ["N", "4e", 0.2848, 0.6299, 0.3597], ["N", "4e", 0.4009, 0.599, 0.8232]], "relaxed_in": "r²SCAN+rVV10", "starting_structure": "a measured one from the Crystallography Open Database"}, "values": {"electron_mass_mₑ": 5.3, "electron_masses_by_direction_mₑ": {"along b": 3.9, "along a": 4.8, "normal to the ab plane": 10}, "electron_density_of_states_mass_mₑ": 11, "effective_density_of_conduction_states_at_300_K_per_cm3": 9.2e+20, "conduction_bottom_at": "near k = (0.04, 0, 0.39)", "distance_to_the_next_conduction_band_eV": 0.0, "hole_mass_mₑ": 22, "hole_masses_by_direction_mₑ": {"at 2° from a": 12, "along b": 30, "at 2° from the normal to the ab plane": "over 50"}, "hole_density_of_states_mass_mₑ": 21, "effective_density_of_valence_states_at_300_K_per_cm3": 2.4e+21, "valence_top_at": "near k = (0.44, 0.33, −0.17)", "distance_to_the_next_valence_band_eV": 0.0}, "ground_state": {"method": "r²SCAN+rVV10", "program": "dft", "energy_above_hull_meV_per_atom": 53, "magnetic_order": "none"}, "notes_on_the_results": {"notes": ["Holes, whose edge lies at a point near k = (0.44, 0.33, −0.17): 11.6 mₑ at 2° from a, 30.5 along b and 51 at 2° from the normal to the ab plane, with a harmonic mean of 21.6. Their density-of-states mass, with all bands and valleys, is 20.7 mₑ. At the edge's own wavevector, the next band lies 0.03 eV lower. Among the states within 0.1 eV of the edge, that vertical distance falls to zero.", "HSE06 puts the valence top at zone-boundary point k = (0.5, 0, 0), so the holes' masses may differ from these.", "The remaining notes are on the crystal's structure and ground state.", "Its volume ends 8% smaller than in the measured structure from which it began. The calculation leaves out thermal and zero-point expansion."], "on_the_method": {"known_error": "We have no test on crystals of molecules or on bands as narrow as its electrons' and holes', whose masses depend strongly on the functional, and whose real carriers often hop as small polarons."}}, "run_times": {"this_property": ["r²SCAN+rVV10 single point with band energies, 7 runs (68 atoms, 3×3×3 k-mesh): from 5 s (bands at 2 k-points) to 35 s (bands at 320 k-points) on 16 vCPUs (AMD EPYC), summing to 2.6 min.", "BoltzTraP2, band interpolation and Boltzmann transport (68 atoms, 9 bands, 592 irreducible k-points): 23 s on 4 vCPUs (AMD EPYC).", "Together these used 43 vCPU-minutes."]}}